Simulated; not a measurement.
{"series": "Reduction of M(V) with 3 × fluoride, at a net charge of −2, to M(IV), with a proton for each electron", "what_changes": "the element M", "about": "These values are gathered from the members' own records, and the series may have further members that aren't given here. A pair of members is compared in the methods that have both. The methods disagree on it if two put it in opposite orders, each by more than any stated margin, and it's otherwise too close to tell if one is within that margin. Signs are counted likewise. A percentage is null where the mean size is within the margin. Agreement between methods doesn't show that they're right.", "quantities": [{"quantity": "standard potential against the hydrogen electrode, in V, with 12 outer waters", "methods_and_checks": ["Single points in def2-TZVPD and SMD water, with any CCSD(T) in a local approximation (DLPNO) and near its basis limit, on B3LYP-D4's structures and vibrations of the lowest forms that a learned potential proposed, at 25 °C. Any CCSD(T) has ωB97M-V's outer waters. All methods share their arrangements, which scatter by about 6 kJ/mol a solute, so small differences between members may be chance. Against 76 potentials that were measured, or follow from measured constants, ωB97M-V's values with 12 outer waters were 0.20 V off on average (34% of their mean size), with a mean error of +0.12. The other methods' average misses were: PBE0-D3(BJ) 0.19, r²SCAN-D4 0.31, CCSD(T) 0.08 (on 12). Between like-charged cases that differ only in the ion or the ligand, the 104 changes were off by 35% of their measured mean size, and 96% of the 83 of 0.2 V or more had the right sign. Within one oxidation state, the 46 changes were off by 14% of their measured mean size, and 100% of the 35 of 0.2 V or more had the right sign. The check of ωB97M-V, whose marks were 0.3 V, 50% and 85%, was passed."], "members": [{"member": "V", "note": "[VO₂F₃]²⁻ + H⁺ + e⁻ ⇌ [VOF₃(OH)]²⁻.", "ωB97M-V": 1.01, "PBE0-D3(BJ)": 0.84, "r²SCAN-D4": 0.27}, {"member": "Mo", "note": "[MoOF₃(OH)₂]²⁻ + H⁺ + e⁻ ⇌ [MoF₃(OH)₃]²⁻. Its record lists a doubt.", "ωB97M-V": -0.16, "PBE0-D3(BJ)": -0.21, "r²SCAN-D4": -0.53}], "agreement": {"margin": 0.05, "all methods": {"on_each_member's_sign": {"agree": 2, "disagree": 0}, "on_each_pair's_order": {"agree": 1, "disagree": 0}}, "PBE0-D3(BJ) against ωB97M-V": {"on_each_member's_sign": {"agree": 2, "disagree": 0}, "on_each_pair's_order": {"agree": 1, "disagree": 0}, "mean_difference": -0.11, "mean_absolute_difference_as_percent_of_the_mean_size": 18.8, "mean_absolute_difference_in_changes_between_members_as_percent_of_their_mean_size": 10.3}, "r²SCAN-D4 against ωB97M-V": {"on_each_member's_sign": {"agree": 2, "disagree": 0}, "on_each_pair's_order": {"agree": 1, "disagree": 0}, "mean_difference": -0.555, "mean_absolute_difference_as_percent_of_the_mean_size": 94.9, "mean_absolute_difference_in_changes_between_members_as_percent_of_their_mean_size": 31.6}}}, {"quantity": "standard potential against the hydrogen electrode, in V, with no outer waters", "methods_and_checks": ["Single points in def2-TZVPD and SMD water, with any CCSD(T) in a local approximation (DLPNO) and near its basis limit, on B3LYP-D4's structures and vibrations of the lowest forms that a learned potential proposed, at 25 °C. Each species' form was chosen by ωB97M-V, allowing for outer waters, and so needn't be its lowest without them, or in another method. Against 76 potentials that were measured, or follow from measured constants, ωB97M-V's values with no outer waters were 0.47 V off on average (83% of their mean size), with a mean error of +0.43. The other methods' average misses were: PBE0-D3(BJ) 0.36, r²SCAN-D4 0.27, LC-ωPBE-D3(BJ) 0.44, CCSD(T) 0.29 (on 12). Between like-charged cases that differ only in the ion or the ligand, the 104 changes were off by 29% of their measured mean size, and 99% of the 83 of 0.2 V or more had the right sign. Within one oxidation state, the 46 changes were off by 18% of their measured mean size, and 100% of the 35 of 0.2 V or more had the right sign. The check of ωB97M-V, whose marks were 0.3 V, 50% and 85%, was missed."], "members": [{"member": "V", "note": "[VO₂F₃]²⁻ + H⁺ + e⁻ ⇌ [VOF₃(OH)]²⁻.", "ωB97M-V": 0.93, "PBE0-D3(BJ)": 0.76, "r²SCAN-D4": 0.18, "LC-ωPBE-D3(BJ)": 0.91}, {"member": "Mo", "note": "[MoOF₃(OH)₂]²⁻ + H⁺ + e⁻ ⇌ [MoF₃(OH)₃]²⁻. Its record lists a doubt.", "ωB97M-V": -0.29, "PBE0-D3(BJ)": -0.4, "r²SCAN-D4": -0.69, "LC-ωPBE-D3(BJ)": -0.23}], "agreement": {"margin": 0.05, "all methods": {"on_each_member's_sign": {"agree": 2, "disagree": 0}, "on_each_pair's_order": {"agree": 1, "disagree": 0}}, "PBE0-D3(BJ) against ωB97M-V": {"on_each_member's_sign": {"agree": 2, "disagree": 0}, "on_each_pair's_order": {"agree": 1, "disagree": 0}, "mean_difference": -0.14, "mean_absolute_difference_as_percent_of_the_mean_size": 23.0, "mean_absolute_difference_in_changes_between_members_as_percent_of_their_mean_size": 4.9}, "r²SCAN-D4 against ωB97M-V": {"on_each_member's_sign": {"agree": 2, "disagree": 0}, "on_each_pair's_order": {"agree": 1, "disagree": 0}, "mean_difference": -0.575, "mean_absolute_difference_as_percent_of_the_mean_size": 94.3, "mean_absolute_difference_in_changes_between_members_as_percent_of_their_mean_size": 28.7}, "LC-ωPBE-D3(BJ) against ωB97M-V": {"on_each_member's_sign": {"agree": 2, "disagree": 0}, "on_each_pair's_order": {"agree": 1, "disagree": 0}, "mean_difference": 0.02, "mean_absolute_difference_as_percent_of_the_mean_size": 6.6, "mean_absolute_difference_in_changes_between_members_as_percent_of_their_mean_size": 6.6}}}]}